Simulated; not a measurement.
{"film": "amorphous InGaZnO₄ of low density (5.53 g/cm³)", "defect": "an oxygen vacancy", "method": "Plane-wave PAW DFT in VASP 6.6.1, with the potentials In_d, Ga_d_GW, Zn, O and H, at 450 eV, in a periodic amorphous cell of about 72 metal atoms, made self-consistent at the one k-point (¼, ¼, ¼). Each run begins with a rough one in PBEsol, which in a charged cell gives a BRMIX warning, as it starts from neutral atoms. Every run is a single point at a structure that r²SCAN relaxed in our DFT code, in a cell that a learned potential had quenched. A defect's structure is a minimum from a search about one site. It needn't be the lowest there, nor its charge the stable one. The cell has one defect for about 100 O, and a uniform background cancels any charge. Its O are matched to the perfect film's by the least movement, which also names any vacant site, and a distance from the defect is from the nearest of that site and its H. r²SCAN and LAK are meta-GGAs, and HSE06 is a screened hybrid. A hyperfine coupling, as ESR or ENDOR sees it, is between the cell's one unpaired electron and a nucleus, with the atoms at rest, scalar relativity and no spin–orbit coupling. It has an isotropic (Fermi contact) part and a dipolar one, and its principal values include both. The core's polarisation is included for O, and left out for the metals. The nuclear g-factors are 5.586 for ¹H, −0.758 for ¹⁷O, 1.231 for ¹¹⁵In, 1.344 for ⁶⁹Ga and 0.350 for ⁶⁷Zn, from PySCF's table. An atom's spin is that within its own sphere, so the atoms' spins add up to less than one, and H's small sphere holds only about 37% of a neutral H atom's. The spread is the share of the atoms over which the spin lies, by the participation ratio of their spins' sizes. The pattern's standard deviation is that in field of all the ESR lines together, resolved splittings included, from the couplings of all the cell's In, Ga and H, taken as those isotopes, over all directions, at a g of 2 and in a much greater field. It isn't one line's width, and where one nucleus gives most of it, ESR may see separate lines. In, Ga and Zn count as bonded to O within 2.65, 2.35 and 2.5 Å, and to H within 2.45, 2.2 and 2.25, and H to O within 1.3.", "film's_making": "The film is modelled by 8 cubic, periodic and stoichiometric cells of 168 atoms, with no surface and no hydrogen of their own. A learned potential cooled each from a melt, at 10 K/ps from 1,900 to 700 K, in a swollen box that it then released, which left it less dense, with wider voids. r²SCAN relaxed the cells to zero pressure, though a cube keeps a shear stress of about 1 GPa, and aged them: it put a vacancy (neutral, and +2) or a proton at each O, or a hydride beside each metal atom, relaxed, undid that and relaxed again, and kept any form that was over 0.04 eV lower with no O–O or metal–metal bond. A wider search can still find lower ones. A sputtered or ALD film isn't made so, and its structure may differ.", "known_errors": "Such a form is almost never the stable one, and many sites have none. Of about 2,100, 99% lay over the mean of the two neighbouring charges in HSE06, and a neutral H atom by 1.7 to 3.2 eV. In eight small radicals in r²SCAN, each element's largest principal values were on average within 3% of those of PySCF with all electrons. In another, whose spin lies in a p orbital of O, r²SCAN's isotropic part there was 50% too large, and HSE06's 4%. At a Zn with spin in its d shell, the core's term that is left out can exceed the isotropic coupling. In six defects' cells in r²SCAN, four k-points moved the largest isotropic coupling by at most 3%, though in three the gap closed, so a larger cell, which wasn't tried, might not hold the electron so. LAK's and HSE06's values are at r²SCAN's structure, and would differ at their own. No second code has repeated a film.", "lab_check": "Against the largest principal values at ten nuclei, of interstitial Zn in ZnSe, H in CaF₂, muonium in MgO and the radicals ZnH, GaO and InO, HSE06's median miss was 5%, with eight within 30%, which passes our bars of 15% and three quarters. r²SCAN's was 5%, and LAK's 6%. But the only Ga and In among them, in GaO and InO, were 46 and 68% too small in HSE06, 30 and 44% in r²SCAN, and 10 and 12% in LAK. We found no measured coupling of a vacancy, or in a film.", "series": "Hyperfine couplings: oxygen vacancies in amorphous InGaZnO₄ of low density (5.53 g/cm³)", "cell": {"name": "cell 2, site 166", "atoms_with_no_defect": "In24 Ga24 Zn24 O96", "side_Å": 12.94, "film's_density_g/cm³": 5.53}, "charge": "+1", "metals_about_the_vacant_site_in_the_perfect_film": "In3Ga", "atoms_within_4_Å_of_the_defect_or_described_below,_by_their_numbers_in_this_cell,_xyz_in_Å": "the vacant site: 0.00 0.00 0.00; In 2: -1.17 -0.78 1.08; Ga 43: -0.82 -0.27 -1.85; O 89: 1.86 1.36 0.09; O 104: 1.19 -2.03 0.49; In 0: 0.21 2.16 1.19; In 13: 2.54 -0.53 -0.18; O 143: -0.58 0.68 2.47; O 126: 0.24 1.00 -2.66; O 121: -0.63 -2.03 -2.17; O 109: -0.28 3.00 -0.66; O 145: -2.50 0.41 -1.90; Zn 65: 0.95 -2.82 -1.29; O 165: -2.35 -2.26 0.15; O 83: 2.21 -1.23 -2.12; O 119: -3.21 0.13 1.02; O 91: -0.72 -2.32 2.54; In 18: 1.56 2.73 -1.58; Ga 38: 0.92 -3.20 2.08; In 20: -3.75 -1.03 -0.86; In 14: -0.34 -2.99 -4.02; In 11: -2.02 -3.80 1.47", "about_this_form": ["A wider search in r²SCAN has since found a lower form at this site and charge."], "electrons": "one more than O²⁻, OH⁻, H⁻ and H₂ need", "spin's_spread": {"r²SCAN": 0.059, "LAK": 0.057, "HSE06": 0.051}, "atom_with_the_most_spin_in_its_sphere": {"r²SCAN": "In 2", "LAK": "In 2", "HSE06": "In 2"}, "nuclei,_which_are_any_H_and_the_atoms_with_the_most_spin_or_contact_density": [{"nucleus": "¹¹⁵In of atom 2", "neighbours": "O at 2.10, 2.11, 2.17 and 2.24 Å; nearest metal Ga at 2.99 Å", "from_the_defect_Å": 1.77, "in_the_perfect_film": "O at 2.08, 2.10, 2.11, 2.14 and 2.14 Å; nearest metal In at 3.13 Å", "moved_from_there_Å": 0.39, "spin_in_s,_p_and_d": {"r²SCAN": "0.060 0.064 0.013", "LAK": "0.063 0.072 0.011", "HSE06": "0.073 0.066 0.014"}, "isotropic_coupling_MHz": {"r²SCAN": 1815, "LAK": 1797, "HSE06": 2000}, "principal_values_MHz": {"r²SCAN": [1742, 1746, 1957], "LAK": [1719, 1721, 1952], "HSE06": [1921, 1922, 2156]}}, {"nucleus": "⁶⁹Ga of atom 43", "neighbours": "O at 1.80, 1.81 and 1.85 Å; nearest metal In at 2.99 Å", "from_the_defect_Å": 2.04, "in_the_perfect_film": "O at 1.82, 1.84, 1.87 and 1.87 Å; nearest metal Ga at 3.10 Å", "moved_from_there_Å": 0.19, "spin_in_s,_p_and_d": {"r²SCAN": "0.033 0.059 0.015", "LAK": "0.032 0.060 0.015", "HSE06": "0.033 0.061 0.016"}, "isotropic_coupling_MHz": {"r²SCAN": 615, "LAK": 606, "HSE06": 593}, "principal_values_MHz": {"r²SCAN": [570, 574, 702], "LAK": [556, 559, 702], "HSE06": [547, 551, 682]}}, {"nucleus": "¹⁷O of atom 165", "neighbours_(and_how_many_O_each_metal_has)": "In at 2.05 Å (5 O), In at 2.11 Å (4 O), In at 2.12 Å (6 O)", "from_the_defect_Å": 3.26, "in_the_perfect_film": "In at 2.04 Å (5 O), In at 2.10 Å (5 O), In at 2.11 Å (6 O)", "moved_from_there_Å": 0.09, "spin_in_s,_p_and_d": {"r²SCAN": "0.004 0.057 0.000", "LAK": "0.004 0.057 0.000", "HSE06": "0.005 0.058 0.000"}, "isotropic_coupling_MHz": {"r²SCAN": -37.6, "LAK": -38.5, "HSE06": -38.3}, "principal_values_MHz": {"r²SCAN": [-26.2, -26.6, -60.0], "LAK": [-27.8, -28.2, -59.3], "HSE06": [-26.5, -26.9, -61.4]}}, {"nucleus": "¹⁷O of atom 145", "neighbours_(and_how_many_O_each_metal_has)": "Ga at 1.81 Å (3 O), In at 2.16 Å (5 O), In at 2.18 Å (6 O)", "from_the_defect_Å": 3.17, "in_the_perfect_film": "Ga at 1.84 Å (4 O), In at 2.16 Å (5 O), In at 2.16 Å (6 O)", "moved_from_there_Å": 0.15, "spin_in_s,_p_and_d": {"r²SCAN": "0.004 0.057 0.000", "LAK": "0.004 0.060 0.000", "HSE06": "0.004 0.054 0.000"}, "isotropic_coupling_MHz": {"r²SCAN": -31.7, "LAK": -34.1, "HSE06": -30.2}, "principal_values_MHz": {"r²SCAN": [-20.2, -20.4, -54.6], "LAK": [-22.7, -23.0, -56.5], "HSE06": [-19.0, -19.2, -52.4]}}, {"nucleus": "¹¹⁵In of atom 14", "neighbours": "O at 2.10, 2.11, 2.11, 2.15 and 2.23 Å; nearest metal Zn at 3.03 Å", "from_the_defect_Å": 5.03, "in_the_perfect_film": "O at 2.09, 2.10, 2.13, 2.16 and 2.24 Å; nearest metal Zn at 3.04 Å", "moved_from_there_Å": 0.05, "spin_in_s,_p_and_d": {"r²SCAN": "0.005 0.003 0.001", "LAK": "0.005 0.003 0.001", "HSE06": "0.005 0.003 0.001"}, "isotropic_coupling_MHz": {"r²SCAN": 157, "LAK": 136, "HSE06": 136}, "principal_values_MHz": {"r²SCAN": [153, 153, 163], "LAK": [132, 132, 143], "HSE06": [133, 133, 143]}}, {"nucleus": "¹¹⁵In of atom 11", "neighbours": "O at 2.05, 2.08, 2.11, 2.20 and 2.25 Å; nearest metal Zn at 3.01 Å", "from_the_defect_Å": 4.55, "in_the_perfect_film": "O at 2.04, 2.07, 2.12, 2.15 and 2.29 Å; nearest metal Zn at 3.02 Å", "moved_from_there_Å": 0.06, "spin_in_s,_p_and_d": {"r²SCAN": "0.002 0.000 0.001", "LAK": "0.001 0.000 0.000", "HSE06": "0.002 0.000 0.001"}, "isotropic_coupling_MHz": {"r²SCAN": 53.2, "LAK": 40.8, "HSE06": 46.3}, "principal_values_MHz": {"r²SCAN": [51.8, 52.6, 55.1], "LAK": [39.5, 40.2, 42.6], "HSE06": [45.0, 45.5, 48.4]}}], "ESR_pattern's_standard_deviation_mT": {"whole": {"r²SCAN": 189.1, "LAK": 187.0, "HSE06": 207.5}, "without_the_nucleus_that_adds_most": {"r²SCAN": 31.0, "LAK": 29.1, "HSE06": 28.8}}, "run_times": ["r²SCAN single point with spin, and hyperfine couplings, in VASP (167 atoms): 2,243 s on 16 vCPUs (AMD EPYC).", "LAK single point with spin, and hyperfine couplings, in VASP (167 atoms): 1,613 s on 16 vCPUs (Intel Xeon).", "HSE06 single point with spin, and hyperfine couplings, in VASP (167 atoms): 7,797 s on 32 vCPUs (AMD EPYC)."]}